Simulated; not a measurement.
{"material": "amorphous SiO₂/largely crystalline HfO₂ with an oxide layer of 75% Ce and 25% Sr", "family": "dipole layers between amorphous silica and largely crystalline hafnia", "design": {"dopant": "Sr", "codopant": "Ce", "share": 75}, "added_cations_1e14_per_cm2": {"Ce": 5.44, "Sr": 1.81}, "method": "Learned potentials made this structure. NEP89 quenched the two films, and PET-MAD relaxed them, and then, with every mass set to 25 u, melted the middle of the stack at 5000 K, held it at 3200 K for 4.5 ps, cooled it to 1400 K in 9 ps and then to 100 K, and relaxed it. r²SCAN at 500 eV (PAW, Γ point, dipole correction) then relaxed it for up to 12 steps, towards 0.12 eV/Å. Atoms tagged 0 stayed where the potentials put them, and those tagged 2 moved as one body. The undoped stacks' and crystalline oxides' values were calculated beforehand in the DFT code, with the same PAW files. A threshold shift is the vacuum step of a blank, which is the same stack with a layer of HfO₂, less this stack's.", "check_against_measurements": "This method missed its check: for six elements, differences between mean shifts were 0.32 V off, where 0.25 was allowed and predicting no change gives 0.44. That supports a large change's direction, and not its size. The other quantities are unchecked. No measured shift was compared for Ce. Measured with Sr alone, in other stacks: the most negative of five caps of unknown dose (Kirsch et al., Applied Physics Letters, 2008), whose shifts were 0.25 to 0.6 V in size (Sivasubramani et al., VLSI Symposium 2007).", "limits": "There is no silicon channel, gate metal or fixed charge, and the layer was put at the interface by hand. The potentials have no explicit long-range electrostatics. PET-MAD's energies favour large dipoles more than r²SCAN's do, so it probably exaggerates differences between layers. The slab's free faces can set its gap. The melt's height is fixed by an assumed volume for each oxide, which the added thickness mostly repeats.", "note": "This is one small glass. Its step scatters from glass to glass by 0.6 to 1.2 V, depending on the layer, so only the mean of many is a prediction. A state's shares are as the DFT code divides it among the atoms, and another division would give other shares.", "zero_of_the_shifts": "The blank only adds HfO₂ to HfO₂, which should shift nothing, yet its vacuum step lies 0.26 ± 0.05 V from that of the stack with no layer, for an unknown cause. So the zero of these shifts is unsure by about that much, and those from the blank were mostly more negative than the measured ones.", "threshold_shift_of_all_cells_V": {"mean": -0.599, "standard_error": 0.063, "cells": 122, "mean_from_the_stack_with_no_layer": -0.347}, "r2SCAN": {"vacuum_step_hafnia_less_silica_eV": -0.915, "slab_gap_eV": 0.987, "highest_filled_state_shares": {"Si": 0.0, "O": 0.93, "Hf": 0.06, "Ce": 0.0, "Sr": 0.0}, "lowest_empty_state_shares": {"Si": 0.0, "O": 0.04, "Hf": 0.0, "Ce": 0.96, "Sr": 0.0}, "threshold_shift_V": -0.868, "largest_force_left_eV_per_angstrom": 0.11, "dopants": {"Ce": {"effective_coordination_number": 4.88, "oxygen_bond_angstrom": 2.244, "share_of_its_oxygens_on_Si": 0.55, "share_of_its_oxygens_on_Hf": 0.65}, "Sr": {"effective_coordination_number": 4.43, "oxygen_bond_angstrom": 2.559, "share_of_its_oxygens_on_Si": 0.88, "share_of_its_oxygens_on_Hf": 0.25}}, "Si_O_Si_bridges": 37, "oxygens_on_one_Si": 22, "O_O_bonds": 0}, "structure_from_the_learned_potentials": {"cell_angstrom": [10.5, 10.5, 30.0], "elements": "Si Si Si O O Si O Si O O O O O Si O Si O Si O O O Si O O Si O O O O O Si Si Si O Si Si O Si O O O O Si O Si O O O O O Si Si O O O Si Si O O O Si O O Si O O O O O O O O O O Hf O Hf Hf Hf O O Hf O O O O O O Hf Hf O Hf Hf O O Hf Hf O O Hf Hf Hf O O O Hf O Hf O Hf Hf O O O O O Hf O O Hf O O O O O O O O O O Hf O O O O O Hf O O Hf O O O Hf O O O Ce Ce O O O Ce Ce O Sr O O O O Ce O O O Ce Sr", "tags": "0111111110000101010111011111001000110011111001111100000000010000100101112111222211211221122121221212212121112212111211221111212112112221212222211111111111111111111111", "positions_angstrom": [[6.223, 4.49, 6.75], [6.28, 4.051, 9.886], [8.49, 2.349, 10.98], [1.934, 0.961, 14.978], [1.78, 8.792, 13.772], [3.804, 4.219, 11.636], [0.774, 4.74, 9.987], [0.532, 8.016, 13.03], [7.948, 9.165, 15.376], [4.187, 0.811, 6.099], [7.568, 8.087, 6.201], [6.368, 3.982, 8.278], [7.666, 4.291, 6.002], [3.606, 7.108, 11.479], [9.73, 7.758, 7.682], [3.118, 1.258, 11.542], [4.166, 2.169, 8.293], [0.914, 2.245, 15.013], [9.373, 4.705, 7.936], [9.293, 2.475, 12.352], [6.877, 5.977, 13.146], [10.291, 5.49, 17.933], [4.89, 8.663, 6.554], [6.103, 9.381, 17.391], [6.438, 9.237, 15.766], [2.962, 5.604, 11.322], [7.008, 5.371, 10.42], [6.3, 9.484, 10.618], [3.679, 10.112, 8.393], [10.27, 10.38, 7.41], [7.297, 10.358, 9.674], [9.988, 9.17, 8.423], [6.169, 7.696, 7.01], [6.127, 0.39, 8.574], [6.344, 7.903, 10.247], [7.686, 6.03, 11.748], [9.416, 6.224, 5.652], [9.2, 7.764, 6.147], [9.386, 3.003, 9.837], [4.464, 4.517, 13.07], [0.378, 0.154, 17.375], [0.317, 8.864, 11.603], [1.498, 9.306, 10.576], [8.571, 9.499, 9.1], [10.389, 3.931, 8.949], [5.002, 7.124, 10.667], [8.144, 0.757, 10.749], [6.968, 2.878, 10.747], [2.734, 8.309, 10.87], [3.684, 4.751, 18.183], [9.216, 4.729, 6.306], [3.746, 9.859, 6.772], [6.428, 7.874, 8.633], [5.076, 3.48, 6.144], [2.205, 9.547, 6.232], [0.645, 10.102, 6.076], [0.906, 2.618, 6.407], [0.977, 9.071, 9.044], [0.717, 1.18, 5.604], [4.744, 4.03, 10.357], [3.995, 2.358, 6.673], [5.842, 6.102, 6.711], [2.51, 2.918, 6.281], [4.596, 0.791, 9.056], [4.415, 1.062, 10.598], [0.59, 2.769, 8.027], [10.373, 3.712, 5.73], [1.901, 0.372, 10.889], [10.183, 8.895, 5.381], [5.751, 0.141, 15.212], [9.778, 8.366, 13.912], [4.015, 7.403, 13.034], [9.608, 4.608, 22.797], [6.784, 3.04, 16.864], [5.602, 4.515, 17.664], [5.435, 8.014, 15.264], [0.859, 0.473, 23.09], [6.108, 8.381, 24.187], [2.604, 3.135, 24.189], [6.108, 9.855, 22.797], [1.21, 2.722, 16.617], [9.775, 3.657, 20.512], [6.107, 1.883, 22.604], [7.915, 0.686, 17.493], [9.69, 6.867, 18.509], [4.356, 1.838, 24.562], [0.858, 1.843, 24.562], [1.44, 3.297, 20.281], [6.172, 2.436, 20.567], [9.608, 3.137, 24.189], [2.609, 9.858, 22.803], [9.496, 7.492, 20.42], [6.105, 3.133, 24.188], [2.816, 7.332, 19.056], [0.858, 7.091, 24.562], [9.611, 8.386, 24.191], [5.882, 1.263, 17.011], [2.608, 1.885, 22.604], [4.174, 0.354, 21.06], [4.358, 0.471, 23.088], [4.355, 5.72, 23.082], [7.06, 9.814, 19.429], [6.111, 7.131, 22.6], [4.283, 5.962, 20.938], [7.854, 1.838, 24.56], [0.206, 10.456, 19.409], [1.336, 5.207, 18.346], [2.745, 1.714, 20.538], [7.859, 7.088, 24.556], [0.857, 5.724, 23.086], [6.236, 6.417, 20.273], [0.854, 4.285, 24.615], [9.863, 1.84, 19.342], [1.016, 0.684, 21.098], [2.371, 0.337, 19.021], [4.356, 4.279, 24.61], [5.195, 6.108, 14.097], [0.649, 5.654, 20.911], [9.614, 1.887, 22.605], [2.608, 8.384, 24.189], [5.859, 1.164, 19.016], [7.442, 0.509, 20.925], [7.984, 3.108, 20.89], [7.486, 8.06, 20.41], [7.856, 4.281, 24.611], [8.132, 5.793, 20.934], [9.61, 9.858, 22.802], [6.078, 6.428, 18.189], [9.413, 4.26, 18.561], [6.107, 4.605, 22.797], [2.63, 4.936, 19.975], [6.186, 4.322, 19.573], [4.359, 7.086, 24.556], [2.606, 7.135, 22.602], [9.618, 7.137, 22.603], [4.883, 5.243, 15.85], [7.856, 5.72, 23.084], [0.765, 8.633, 20.392], [2.605, 4.607, 22.8], [7.858, 0.47, 23.089], [4.36, 9.528, 24.614], [7.856, 9.53, 24.614], [0.86, 9.533, 24.619], [2.364, 0.863, 17.038], [2.783, 2.891, 11.645], [0.938, 6.459, 12.855], [4.082, 3.191, 20.493], [0.445, 4.478, 12.14], [4.293, 7.725, 17.548], [3.627, 0.643, 12.919], [1.276, 3.572, 14.158], [9.064, 9.339, 19.199], [3.057, 8.663, 20.632], [9.264, 2.144, 17.245], [2.699, 6.876, 16.131], [9.971, 8.324, 16.321], [7.65, 7.545, 11.166], [9.115, 5.387, 11.993], [3.306, 9.648, 16.558], [10.457, 5.591, 16.332], [3.533, 9.616, 14.334], [4.035, 2.021, 17.04], [9.869, 1.749, 15.062], [5.102, 8.481, 19.694], [2.247, 4.942, 16.252], [8.831, 0.045, 13.42]]}, "structure_after_r2SCAN": {"cell_angstrom": [10.5, 10.5, 30.0], "elements": "Si Si Si O O Si O Si O O O O O Si O Si O Si O O O Si O O Si O O O O O Si Si Si O Si Si O Si O O O O Si O Si O O O O O Si Si O O O Si Si O O O Si O O Si O O O O O O O O O O Hf O Hf Hf Hf O O Hf O O O O O O Hf Hf O Hf Hf O O Hf Hf O O Hf Hf Hf O O O Hf O Hf O Hf Hf O O O O O Hf O O Hf O O O O O O O O O O Hf O O O O O Hf O O Hf O O O Hf O O O Ce Ce O O O Ce Ce O Sr O O O O Ce O O O Ce Sr", "tags": "0111111110000101010111011111001000110011111001111100000000010000100101112111222211211221122121221212212121112212111211221111212112112221212222211111111111111111111111", "positions_angstrom": [[6.223, 4.49, 6.75], [6.174, 4.047, 9.875], [8.43, 2.344, 10.967], [1.408, 0.751, 14.92], [1.517, 8.613, 13.786], [3.634, 4.212, 11.532], [0.74, 4.75, 9.998], [0.287, 7.896, 12.971], [7.569, 8.991, 15.406], [4.187, 0.811, 6.099], [7.568, 8.087, 6.201], [6.368, 3.982, 8.278], [7.666, 4.291, 6.002], [3.512, 7.112, 11.449], [9.73, 7.758, 7.682], [2.981, 1.259, 11.517], [4.166, 2.169, 8.293], [0.406, 2.042, 15.018], [9.373, 4.705, 7.936], [9.179, 2.45, 12.371], [6.646, 5.959, 13.201], [9.79, 5.255, 17.953], [4.89, 8.663, 6.554], [5.63, 9.196, 17.393], [6.054, 9.06, 15.796], [2.884, 5.631, 11.194], [6.774, 5.403, 10.47], [6.297, 9.492, 10.62], [3.679, 10.112, 8.393], [10.27, 10.38, 7.41], [7.29, 10.345, 9.654], [9.988, 9.17, 8.423], [6.169, 7.696, 7.01], [6.127, 0.39, 8.574], [6.29, 7.906, 10.248], [7.484, 5.998, 11.818], [9.416, 6.224, 5.652], [9.2, 7.764, 6.147], [9.416, 3.015, 9.899], [4.237, 4.458, 13.002], [-0.142, -0.133, 17.336], [0.176, 8.789, 11.558], [1.39, 9.298, 10.601], [8.571, 9.499, 9.1], [10.389, 3.931, 8.949], [4.9, 7.218, 10.645], [8.11, 0.762, 10.723], [6.927, 2.89, 10.7], [2.655, 8.37, 10.947], [3.183, 4.521, 18.144], [9.216, 4.729, 6.306], [3.746, 9.859, 6.772], [6.428, 7.874, 8.633], [5.076, 3.48, 6.144], [2.205, 9.547, 6.232], [0.645, 10.102, 6.076], [0.906, 2.618, 6.407], [0.977, 9.071, 9.044], [0.717, 1.18, 5.604], [4.632, 3.947, 10.31], [3.995, 2.358, 6.673], [5.842, 6.102, 6.711], [2.51, 2.918, 6.281], [4.596, 0.791, 9.056], [4.302, 1.022, 10.601], [0.59, 2.769, 8.027], [10.373, 3.712, 5.73], [1.744, 0.375, 10.899], [10.183, 8.895, 5.381], [5.372, -0.039, 15.217], [9.486, 8.229, 13.809], [3.835, 7.328, 13.029], [9.042, 4.381, 22.792], [6.284, 2.805, 16.921], [5.112, 4.33, 17.662], [5.069, 7.844, 15.279], [0.293, 0.246, 23.084], [5.542, 8.154, 24.181], [2.038, 2.907, 24.184], [5.542, 9.628, 22.792], [0.692, 2.469, 16.634], [9.253, 3.439, 20.558], [5.541, 1.655, 22.599], [7.372, 0.478, 17.664], [9.189, 6.639, 18.507], [3.79, 1.611, 24.557], [0.292, 1.616, 24.557], [0.896, 3.043, 20.27], [5.632, 2.215, 20.575], [9.042, 2.909, 24.184], [2.043, 9.631, 22.798], [8.935, 7.271, 20.422], [5.539, 2.906, 24.183], [2.263, 7.203, 18.938], [0.292, 6.864, 24.557], [9.045, 8.158, 24.186], [5.34, 1.059, 17.052], [2.042, 1.658, 22.598], [3.598, 0.087, 21.057], [3.792, 0.244, 23.083], [3.789, 5.492, 23.077], [6.532, 9.619, 19.428], [5.545, 6.904, 22.595], [3.694, 5.777, 20.909], [7.288, 1.611, 24.555], [-0.305, 10.206, 19.384], [0.835, 4.973, 18.36], [2.196, 1.459, 20.536], [7.293, 6.861, 24.55], [0.291, 5.497, 23.081], [5.688, 6.184, 20.276], [0.288, 4.058, 24.61], [9.369, 1.596, 19.321], [0.48, 0.427, 21.08], [1.846, 0.126, 18.977], [3.79, 4.052, 24.605], [4.928, 5.987, 14.115], [0.079, 5.388, 20.908], [9.048, 1.66, 22.6], [2.042, 8.156, 24.184], [5.242, 0.946, 19.037], [6.871, 0.31, 20.922], [7.447, 2.884, 20.837], [6.914, 7.833, 20.366], [7.29, 4.053, 24.606], [7.583, 5.574, 20.929], [9.044, 9.63, 22.797], [5.566, 6.236, 18.197], [8.914, 4.024, 18.571], [5.541, 4.378, 22.792], [2.119, 4.641, 19.976], [5.623, 4.121, 19.588], [3.793, 6.859, 24.55], [2.041, 6.908, 22.597], [9.052, 6.91, 22.598], [4.536, 5.096, 15.839], [7.29, 5.493, 23.079], [0.249, 8.379, 20.387], [2.039, 4.38, 22.795], [7.292, 0.242, 23.084], [3.794, 9.301, 24.608], [7.29, 9.302, 24.609], [0.294, 9.306, 24.614], [1.837, 0.602, 17.001], [2.612, 2.888, 11.556], [0.69, 6.337, 12.801], [3.513, 2.975, 20.489], [0.211, 4.332, 12.122], [3.802, 7.54, 17.518], [3.393, 0.692, 12.95], [0.851, 3.38, 14.21], [8.543, 9.119, 19.274], [2.513, 8.383, 20.64], [8.721, 1.931, 17.288], [2.239, 6.611, 16.086], [9.6, 8.041, 16.244], [7.54, 7.519, 11.24], [8.866, 5.252, 12.009], [2.855, 9.454, 16.465], [9.965, 5.335, 16.346], [3.241, 9.547, 14.268], [3.493, 1.782, 16.98], [9.35, 1.579, 15.057], [4.52, 8.286, 19.636], [1.741, 4.695, 16.267], [8.453, -0.138, 13.404]]}, "run_times": ["melt and quench of 2 cells with the learned potential PET-MAD, 64 runs (166 atoms): 2,033 to 5,588 s each on 4 vCPUs (AMD EPYC, Intel Xeon).", "r²SCAN relaxation, 128 runs (166 atoms): 487 to 14,001 s each on 16 vCPUs (AMD EPYC, Intel Xeon).", "HSE06 single point, 4 runs (166 atoms): 531 to 1,068 s each on 16 vCPUs (AMD EPYC, Intel Xeon)."]}